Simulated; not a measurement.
{"formula": "KBaAmWO6", "space_group": "F-43m", "property": "magnetic ground state among collinear orders", "method": {"name": "r²SCAN", "program": "dft", "known_error": "On compounds of Ce, Yb and the actinides in our tests, it told rightly whether a magnet has a net moment or is an antiferromagnet in 29 of 41, and gave moments to 30 of 43 that have no magnetic order."}, "notes": ["The moments are spins alone, and a site's is that within a sphere whose radius is about 0.4 of its atom's shortest bond.", "The values with spin–orbit coupling rest on a further run, with no atom moved and the spins started along c. All the others leave it out.", "Nearly all the compounds of Am from which the hull is built are copies of like elements' compounds, so a missing competing phase is likelier than usual.", "A partly filled 5f shell has several states in r²SCAN, and a calculation can end in one that is up to 0.1 eV per atom above the lowest, with another gap and another ranking of the magnetic orders. In our tests against measurement, r²SCAN bound trivalent americium too weakly, by about 0.8 eV for each Am atom, and tetravalent by 0.4. So it can make americium divalent where it really isn't.", "The moments on americium are the spins alone, without the orbital moment. In trivalent americium, the usual kind, the orbital moment cancels the spin, so americium may really have no moment.", "r²SCAN puts the filled 5f levels of americium too high and the empty ones too low, so the real gap may be much wider than r²SCAN's, as it was by 1.5 to 2 eV in our tests of three dioxides.", "The ground state's two gaps alone don't show whether spin–orbit coupling has inverted the bands.", "With spin–orbit coupling a gap in r²SCAN is usually too narrow, unless the bands are inverted, so it needn't be nearer the real one than the gap without."], "caution": "Some of these results are doubtful; see the notes after them.", "structure": {"cell": {"a": 8.469}, "sites": [["K", "4a", 0, 0, 0], ["Ba", "4b", 0.5, 0.5, 0.5], ["Am", "4c", 0.25, 0.25, 0.25], ["W", "4d", 0.75, 0.75, 0.75], ["O", "24g", 0.5224, 0.25, 0.25]], "relaxed_in": "r²SCAN", "starting_structure": "a guess, made by putting other elements into another crystal's structure, with its cell estimated from like compounds, by learned potentials and a fit to DFT's volumes"}, "values": {"magnetic_order": "ferromagnetic", "kind_of_order_is_decided_in_this_method": false, "net_moment_μB_per_formula_unit": 6.0, "magnetisation_T": 0.46, "site_moments_μB": {"Am": 5.29, "W": 0.05}, "with_spin_orbit": {"sizes_of_spin_moments_μB": {"Am": 5.08}, "net_spin_moment_μB_per_formula_unit": 5.81}, "without_it_on_the_same_k_points": {"sizes_of_spin_moments_μB": {"Am": 5.29}, "net_spin_moment_μB_per_formula_unit": 6.0}, "list_of_orders_from_another_structure_or_filling": [{"order": "spins opposed in 7/12 of the Am–Am pairs at 5.98 Å", "energy_meV_per_magnetic_atom": -192}, {"order": "spins opposed in half of the Am–Am pairs at 5.98 Å", "energy_meV_per_magnetic_atom": -189}, {"order": "spins opposed in 2/3 of the Am–Am pairs at 5.98 Å", "energy_meV_per_magnetic_atom": -152}, {"order": "parallel spins", "energy_meV_per_magnetic_atom": 0}]}, "ground_state": {"method": "r²SCAN", "program": "dft", "energy_above_hull_meV_per_atom": 28}, "notes_on_the_results": {"notes": ["Opposed spins lay about as low or lower in the rougher runs, and that order may not have been relaxed in the structure by which parallel spins then gained, so the kind of order isn't decided.", "By their coarse meshes of k-points, the list's energies can be several meV off.", "This is the lowest state found from eight collinear starts. The list's distances and energies, per Am, are from rougher runs with fewer k-points, on the structure to which parallel spins first relaxed. With the two compared states relaxed and with the full k-points, the best other state lies 1.7 meV per Am higher. In the list, the state at 0 is a metal.", "Parallel spins gain 203 meV per Am on leaving the crystal's symmetry, under which the electrons share a degenerate level's orbitals equally. That comes from filling some of those orbitals rather than others, together with the distortion, and mostly from the filling if the atoms hardly move.", "Spin–orbit coupling, which the search of orders leaves out, splits an f shell's levels by itself, so the real crystal may gain nothing by distorting.", "A distortion to a lower symmetry strains the crystal by up to 1.0% and shifts atoms by up to 0.04 Å, which is averaged out in the structure that is given.", "The list is from before parallel spins gained 203 meV per Am, so its differences hold much of that gain, and aren't couplings of the spins."]}}